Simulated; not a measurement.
{"formula": "Tl2AgCrBr6", "space_group": "P2_1/c", "property": "orbital make-up of the electronic states", "method": {"name": "r²SCAN+U+rVV10 (U = 1 eV on Cr), with Löwdin's projections of the states", "program": "our DFT code", "known_error": "In our tests on eleven compounds of Cr to Ni, VASP's U, which acts on other orbitals than our DFT code's, gave the d states 1 to 9 points more of the valence edge, in one made the lowest empty state another band's, and moved the d states' centre up by up to 0.4 eV and the anion's p down by up to 0.6 in the five where those were compared, while another choice of orbitals often changes a share by 10 to 60% of itself."}, "notes": ["Our DFT code projects the states on free atoms' orbitals, made orthogonal by Löwdin's method, and our own script averages over energy, so counts and shares are approximate.", "A shell's centre is the mean energy of the middle 80% of its filled states, over all its element's atoms, and its marks are the means around their 10% and 90% points. Its count includes its share of the bonds, so a formally empty shell has one too.", "Energies are from the valence-band top, and states are counted down to −12 eV, or −17 for Tl 6s, Tl 6p, Cr 3d and Br 4p. A shell may have gaps between its marks, so its centre is a mean and needn't be a level. Weight in a distant band can pull a mark far out, and the centre too.", "The U lowers the filled states of the shell that it acts on and raises the empty ones, so these figures depend on its size.", "The shares of the highest filled and the lowest empty state are means over any states that are degenerate with them. Those within 0.3 eV can differ, since a flatter band nearby can outweigh that state.", "The rest of the states lies in shells that aren't named, such as most elements' outer s, or in no orbital, as between the atoms. Most metals' empty p shells aren't projected on, so their neighbours' counts and shares take in part of that weight.", "These states are calculated without spin–orbit coupling, which would split Br 4p and Tl 6p.", "The remaining notes are on the crystal's structure and ground state.", "In our tests on five chlorides and bromides, the gap in r²SCAN with a U was up to 1.5 eV too narrow.", "r²SCAN+U+rVV10 can choose the wrong magnetic order, or give one to a crystal that really has none."], "values": {"filled_shells": {"Tl 6s": {"electrons_per_atom": 2.0, "centre_eV": -3.4, "lower_mark_eV": -4.8, "upper_mark_eV": -0.5}, "Tl 6p": {"electrons_per_atom": 0.8, "centre_eV": null, "lower_mark_eV": null, "upper_mark_eV": -1.0}, "Ag 4d": {"electrons_per_atom": 9.9, "centre_eV": -2.41, "lower_mark_eV": -3.7, "upper_mark_eV": -0.8}, "Cr 3d": {"electrons_per_atom": 4.5, "centre_eV": -2.41, "lower_mark_eV": -4.2, "upper_mark_eV": -0.8}, "Br 4p": {"electrons_per_atom": 5.4, "centre_eV": -2.04, "lower_mark_eV": -4.1, "upper_mark_eV": -0.6}}, "shares_within_0.3_eV_of_the_valence_band_top_percent": {"Br 4p": 70, "Ag 4d": 14, "Tl 6s": 12, "Cr 3d": 3, "Tl 6p": 1, "the rest": 1}, "shares_within_0.3_eV_of_the_conduction_band_bottom_percent": {"Cr 3d": 56, "Br 4p": 30, "Ag 4d": 1, "Tl 6p": 1, "the rest": 12}, "shares_of_the_highest_filled_state_percent": {"Br 4p": 73, "Tl 6s": 16, "Ag 4d": 9, "Cr 3d": 1, "the rest": 1}, "shares_of_the_lowest_empty_state_percent": {"Cr 3d": 59, "Br 4p": 24, "Tl 6p": 1, "the rest": 16}}, "structure": {"cell": {"a": 7.225, "b": 7.421, "c": 12.728, "beta": 123.83}, "sites": [["Tl", "4e", 0.2299, 0.0651, 0.7501], ["Ag", "2a", 0, 0, 0], ["Cr", "2d", 0.5, 0, 0.5], ["Br", "4e", 0.18, 0.188, 0.4675], ["Br", "4e", 0.2877, 0.7138, 0.4739], ["Br", "4e", 0.3294, -0.004, 0.2642]], "relaxed_in": "r²SCAN+U+rVV10 (U = 1 eV on Cr)", "starting_structure": "a calculated one from the Alexandria database"}, "ground_state": {"method": "r²SCAN+U+rVV10", "program": "our DFT code", "energy_above_hull_meV_per_atom": 15, "magnetic_order": "antiferromagnetic"}, "notes_on_the_results": {"notes": ["Part of Tl 6p lies far down, among the s bands, which pull its lower mark down to −14.4 eV, and can pull its centre too, which comes out at −4.39 eV, so neither is given as a value."]}, "run_times": {"this_property": ["Our DFT code, r²SCAN+U+rVV10 single point with density of states (40 atoms, 36 k-points, 200-point k-mesh for the density of states, spin-polarised): 7.0 min on 16 vCPUs (Intel Xeon)."]}}